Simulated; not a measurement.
{"formula": "RhGa3", "space_group": "P4_2/mnm", "property": "relaxed structure and ground state", "method": {"name": "LAK", "program": "VASP 6.6.1", "in_general": "The crystal is relaxed with density functional theory in VASP, a plane-wave PAW code, using LAK, a meta-GGA functional, with spin. DFT starts from a learned potential's guess (PET-MAD or PET-OMat) where that lies near the starting structure, and from the starting structure too where the guess goes far. A few collinear magnetic orders are tried wherever a moment survives, and the relaxation keeps the starting symmetry unless such an order lowers it. All this is at 0 K, for perfectly ordered crystals, without zero-point energy, spin–orbit coupling, a Hubbard U or long-range dispersion forces. VASP gives the energies, forces and stresses, and our own optimiser moves the atoms and the cell, with the stress corrected for the finite cutoff."}, "values": {"volume_Å3_per_atom": 18.23, "density_g_per_cm3": 7.11, "formation_energy_eV_per_atom": -0.406, "band_gap_eV": 0.0, "magnetic_order": "none"}, "structure": {"cell": {"a": 6.555, "c": 6.789}, "sites": [["Rh", "4f", 0.1638, 0.1638, 0], ["Ga", "4c", 0, 0.5, 0], ["Ga", "8j", 0.3534, 0.3534, 0.259]], "relaxed_in": "LAK", "starting_structure": "a calculated one from the Materials Project", "before_relaxation": {"space_group": "P4_2/mnm", "cell": {"a": 6.484, "c": 6.594}, "sites": [["Rh", "4f", 0.1601, 0.1601, 0], ["Ga", "4c", 0, 0.5, 0], ["Ga", "8j", 0.3571, 0.3571, 0.2493]]}}, "notes_on_the_results": {"notes": ["Relaxed RhGa₃: space group P4_2/mnm, 16 atoms in the primitive cell, 18.23 Å³ per atom, 7.11 g/cm³", "Neighbours: Rh has 8 Ga (2 at 2.45, 2 at 2.49 and 4 at 2.61 Å) and 1 Rh at 3.04 Å. Ga1 has 2 Rh at 2.45 Å (180° apart) and 8 Ga (4 at 2.99 and 4 at 3.06 Å). Ga2 has 3 Rh (1 at 2.49 and 2 at 2.61 Å) and 5 Ga (1 at 2.72, 2 at 2.99 and 2 at 3.06 Å).", "Formation energy: −0.406 eV per atom, from fcc Rh (space group Fm-3m) and α-Ga (space group Cmce).", "Magnetism: no moments survive from a start with parallel spins.", "Band gap (LAK): none, as the valence and conduction bands overlap, by at least 0.54 eV. The density of states at the Fermi level, averaged over about 0.1 eV, is 0.17 per eV per atom."]}, "run_times": {"this_calculation": ["VASP, LAK single point (16 atoms, 3×3×3 k-mesh, spin-polarised, light settings): 6.8 min on 4 vCPUs (AMD EPYC).", "VASP, LAK single point (16 atoms, 150 k-points): 8.2 min on 16 vCPUs (Intel Xeon).", "The learned potential PET-OMat, finite-difference Hessian to precondition DFT's relaxation, 2 runs (16 atoms): 10 to 11 s each on 4 vCPUs.", "VASP, LAK relaxation, 2 runs (16 atoms): 23 min (150 k-points, 5 steps) and 30 min (5×5×5 k-mesh, 11 steps) on 16 vCPUs (Intel Xeon).", "VASP, LAK single point with band energies (16 atoms, 150 k-points, bands at 248 k-points): 43 min on 16 vCPUs (AMD EPYC).", "Together these used 28 vCPU-hours."]}}